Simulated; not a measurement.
{"formula": "CaPdVO5", "space_group": "P-1", "property": "Bader charges", "method": {"name": "r²SCAN, with Bader's analysis of the density", "program": "our DFT code", "known_error": "In our tests on over 100 crystals, our DFT code's and VASP's mean charges of an element differed by 0.01 e in the median, and by about 0.3 e at most, in perchlorates, where our DFT code's match a calculation with all the electrons."}, "notes": ["Sites are numbered by element in the order of the structure's list, and are given only where an element's atoms differ by 0.05 e or more.", "A Bader charge is not an oxidation state: in a salt it's usually smaller, and in an alloy it also counts how the atoms share the space.", "Our own script averages the atoms' charges, and gives any maximum of the density on a bond between two like atoms of a non-metal or metalloid to those atoms.", "The remaining notes are on the crystal's structure and ground state.", "r²SCAN can choose the wrong magnetic order, or give one to a crystal that really has none."], "caution": "The crystal's structure or ground state is in some doubt; see the notes after the results.", "values": {"mean_charges_e": {"Ca": 1.65, "Pd": 1.31, "V": 2.24, "O": -1.04}, "charges_of_unlike_sites_e": {"Pd1": 1.39, "Pd2": 1.22, "O1": -1.09, "O2": -0.87, "O3": -1.06, "O4": -1.07, "O5": -1.11}, "mean_basin_volumes_Å3": {"Ca": 12.0, "Pd": 13.4, "V": 7.5, "O": 13.8}}, "structure": {"cell": {"a": 5.681, "b": 6.022, "c": 6.915, "alpha": 107.04, "beta": 97.72, "gamma": 111.11}, "sites": [["Ca", "2i", 0.3541, 0.6986, 0.2341], ["Pd", "1a", 0, 0, 0], ["Pd", "1b", 0, 0, 0.5], ["V", "2i", 0.3284, 0.6583, 0.7459], ["O", "2i", 0.0694, 0.6502, 0.852], ["O", "2i", 0.085, 0.9125, 0.2418], ["O", "2i", 0.2862, 0.3588, 0.5925], ["O", "2i", 0.3704, 0.8475, 0.606], ["O", "2i", 0.3992, 0.2428, 0.0451]], "relaxed_in": "r²SCAN", "starting_structure": "a calculated one from the Alexandria database"}, "ground_state": {"method": "r²SCAN", "program": "our DFT code", "energy_above_hull_meV_per_atom": 82, "magnetic_order": "antiferromagnetic", "kind_of_order_is_decided_in_this_method": false}, "notes_on_the_results": {"notes": ["The remaining notes are on the crystal's structure and ground state.", "The crystal's relaxation began in space group C2/c with 16 atoms in the primitive cell, and didn't keep that symmetry.", "Against the structure on which the magnetic orders were first compared, the lowest one's relaxation strains the crystal by up to 6.0% and shifts atoms by up to 0.31 Å.", "Without a U, the gap in r²SCAN of a compound with moments on an open d shell can be several times too narrow."]}, "run_times": {"this_property": ["Our DFT code, r²SCAN single point with Bader charges (32 atoms, 256 k-points, spin-polarised): 2.9 min on 16 vCPUs (AMD EPYC)."]}}